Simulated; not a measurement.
{"formula": "CsGeBr3", "space_group": "R3m", "property": "an insulator's quasiparticle gap, as photoemission measures it", "method": {"name": "G₀W₀, starting from the crystal as relaxed in r²SCAN+rVV10", "program": "dft", "settings": {"start": "HSE06"}, "as_run": ["G₀W₀ from HSE06, by the DFT code, on the structure that r²SCAN+rVV10 relaxed in the DFT code, with the screening's full dependence on frequency and without spin–orbit coupling or phonons."], "by_quantity": ["band gap, least direct gap: G₀W₀ from HSE06"], "in_general": "One step of many-body perturbation theory corrects a starting functional's band edges for screened exchange and correlation. Excitons, phonons and spin–orbit coupling, which usually lower absorption edges, are left out. Started from r²SCAN it averaged 0.1 eV above 24 simple solids' measured gaps, and started from HSE06 0.3, scattering by 0.2. From r²SCAN, shallow filled d levels left gaps too narrow, by 1.4 eV in CuCl and 0.5 in ZnO, probably partly because our basis is incomplete. The DFT code calculates the quasiparticle levels. Our own scripts extrapolate them in plane waves and k-points, interpolate the corrections onto the crystal's denser bands, and for heavy atoms may estimate spin–orbit coupling from its effect in r²SCAN."}, "notes": ["G₀W₀ from HSE06, by the DFT code, on the structure that r²SCAN+rVV10 relaxed in the DFT code, with the screening's full dependence on frequency and without spin–orbit coupling or phonons."], "values": {"band_gap_by_G₀W₀_from_HSE06_in_eV": 2.36, "least_direct_gap_by_G₀W₀_from_HSE06_in_eV": 2.36, "excess_of_the_least_direct_gap_over_the_band_gap_by_G₀W₀_from_HSE06_in_eV": 0}, "structure": {"cell": {"a": 7.827, "c": 9.849}, "sites": [["Cs", "3a", 0, 0, 0], ["Ge", "3a", 0, 0, 0.4767], ["Br", "9b", 0.1606, 0.8394, 0.3423]], "relaxed_in": "r²SCAN+rVV10", "starting_structure": "a calculated one from the Materials Project"}, "notes_on_the_results": {"notes": ["Band gap by G₀W₀: 2.36 eV, direct, at the zone-boundary point k = (0, 0, 1.5). Here k is in the reciprocal axes of the conventional cell.", "In HSE06, G₀W₀'s two edge states lie 1.53 eV apart. With bare exact exchange in place of HSE06's exchange and correlation they would lie 5.8 eV apart, so screening takes back 3.5 eV. The quasiparticles' weights Z are 0.79 at the top and 0.80 at the bottom.", "Convergence: 216 k-points, with the screening and the empty bands cut off at 100 eV, give an unconverged 2.13 eV. Extrapolating the mesh, from 80 and 216 points, changes that by +0.01 eV. Extrapolating the basis, by runs with harder PAW files and cutoffs of up to 260 eV on a coarser mesh, from r²SCAN, and by a remainder that is fitted to higher cutoffs in small cells, changes it by +0.23 eV. The numerical error is about ±0.06 eV, mostly from the basis.", "Spin–orbit coupling narrows r²SCAN's gap by 0.05 eV."], "on_the_method": {"caveats": ["The numerical error is about ±0.06 eV, mostly from the basis."], "uncertainty_of_the_calculation": {"band gap": "0.06 eV"}}}, "run_times": {"this_calculation": ["G₀W₀@HSE06 quasiparticle energies with their ground state (5 atoms, 32 k-points, 418 bands, 100 eV screening cutoff): 54 s on 4 vCPUs (AMD EPYC).", "G₀W₀@HSE06 quasiparticle energies with their ground state (5 atoms, 80 k-points, 418 bands, 100 eV screening cutoff): 29 s on 16 vCPUs (AMD EPYC).", "G₀W₀@HSE06 quasiparticle energies with their ground state (5 atoms, 6×6×6 k-mesh, 418 bands, 100 eV screening cutoff): 49 s on 60 vCPUs (AMD EPYC).", "G₀W₀@r²SCAN quasiparticle energies with their ground state, 4 runs (5 atoms, 2 k-points): from 5 s (418 bands, 100 eV screening cutoff) to 54 s (1,695 bands, 260 eV screening cutoff) on 4 vCPUs (AMD EPYC), summing to 90 s.", "r²SCAN+rVV10 single point with band energies (5 atoms, 54 k-points, bands at 36 k-points): 6 s on 4 vCPUs (AMD EPYC).", "r²SCAN single point, 2 runs (5 atoms): 3 s (54 k-points) and 6 s (256 k-points) on 4 vCPUs (AMD EPYC).", "r²SCAN single point with band energies, 3 runs (5 atoms, 54 k-points): from 5 s (bands at 1 k-point) to 12 s (bands at 69 k-points) on 4 vCPUs (AMD EPYC), summing to 24 s.", "r²SCAN+SOC single point with band energies (5 atoms, 54 k-points, with a search for the band edges over many further k-points): 7 s on 16 vCPUs (AMD EPYC).", "Together these used 71 vCPU-minutes."]}}